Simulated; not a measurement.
{"material": "amorphous SiO₂/largely crystalline HfO₂ with an oxide layer of 50% In and 50% Na", "family": "dipole layers between amorphous silica and largely crystalline hafnia", "design": {"dopant": "Na", "codopant": "In", "share": 50}, "added_cations_1e14_per_cm2": {"In": 3.63, "Na": 3.63}, "method": "Learned potentials made this structure. NEP89 quenched the two films, and PET-MAD relaxed them, and then, with every mass set to 25 u, melted the middle of the stack at 5000 K, held it at 3200 K for 4.5 ps, cooled it to 1400 K in 9 ps and then to 100 K, and relaxed it. r²SCAN at 500 eV (PAW, Γ point, dipole correction) then relaxed it for up to 12 steps, towards 0.12 eV/Å. Atoms tagged 0 stayed where the potentials put them, and those tagged 2 moved as one body. The undoped stacks' and crystalline oxides' values were calculated beforehand in the DFT code, with the same PAW files. A threshold shift is the vacuum step of a blank, which is the same stack with a layer of HfO₂, less this stack's.", "check_against_measurements": "This method missed its check: for six elements, differences between mean shifts were 0.32 V off, where 0.25 was allowed and predicting no change gives 0.44. That supports a large change's direction, and not its size. The other quantities are unchecked. No measured shift was compared for In. No measured shift was compared for Na.", "limits": "There is no silicon channel, gate metal or fixed charge, and the layer was put at the interface by hand. The potentials have no explicit long-range electrostatics. PET-MAD's energies favour large dipoles more than r²SCAN's do, so it probably exaggerates differences between layers. The slab's free faces can set its gap. The melt's height is fixed by an assumed volume for each oxide, which the added thickness mostly repeats.", "note": "This is one small glass. Its step scatters from glass to glass by 0.6 to 1.2 V, depending on the layer, so only the mean of many is a prediction. A state's shares are as the DFT code divides it among the atoms, and another division would give other shares.", "zero_of_the_shifts": "The blank only adds HfO₂ to HfO₂, which should shift nothing, yet its vacuum step lies 0.26 ± 0.05 V from that of the stack with no layer, for an unknown cause. So the zero of these shifts is unsure by about that much, and those from the blank were mostly more negative than the measured ones.", "threshold_shift_of_all_cells_V": {"mean": -0.918, "standard_error": 0.085, "cells": 128, "mean_from_the_stack_with_no_layer": -0.653}, "r2SCAN": {"vacuum_step_hafnia_less_silica_eV": 0.456, "slab_gap_eV": 3.216, "highest_filled_state_shares": {"O": 0.94, "Si": 0.01, "Hf": 0.02, "In": 0.03, "Na": 0.0}, "lowest_empty_state_shares": {"O": 0.56, "Si": 0.07, "Hf": 0.06, "In": 0.27, "Na": 0.04}, "threshold_shift_V": -1.874, "largest_force_left_eV_per_angstrom": 0.078, "dopants": {"In": {"effective_coordination_number": 4.31, "oxygen_bond_angstrom": 2.092, "share_of_its_oxygens_on_Si": 0.44, "share_of_its_oxygens_on_Hf": 0.62}, "Na": {"effective_coordination_number": 3.6, "oxygen_bond_angstrom": 2.371, "share_of_its_oxygens_on_Si": 0.94, "share_of_its_oxygens_on_Hf": 0.31}}, "Si_O_Si_bridges": 41, "oxygens_on_one_Si": 14, "O_O_bonds": 0}, "structure_from_the_learned_potentials": {"cell_angstrom": [10.5, 10.5, 29.0], "elements": "O O O O O O Si O O O O O Si Si O O Si O O Si O O Si Si O O O Si O Si Si O O O O O Si O O O Si O O Si Si Si O Si Si Si Si Si O O Si Si O O O O O Si O O Si O O O O O O O Hf O Hf Hf O Hf Hf Hf O Hf O O O O O O O Hf Hf O Hf Hf O O O O Hf O O O Hf O O O O Hf O O O O O Hf O O O Hf Hf Hf O Hf O O O Hf Hf O O O O O O O O O O Hf Hf O O O Hf O O In O Na In In O O O Na Na O O O In Na", "tags": "1101110100001111010000111111010101100110101000101111100111111001100000012111212122221221212121112122112121121112211121111222212211221222212111221111111111111111", "positions_angstrom": [[9.402, 5.329, 13.792], [6.575, 9.11, 17.033], [5.738, 10.232, 6.472], [3.416, 5.412, 13.719], [1.658, 0.158, 15.893], [10.152, 7.647, 14.027], [6.43, 6.566, 7.7], [2.056, 5.619, 11.432], [1.25, 0.537, 7.585], [0.655, 1.933, 5.464], [3.642, 8.702, 6.91], [6.142, 5.999, 9.222], [4.934, 2.44, 11.796], [5.152, 6.882, 10.218], [10.067, 1.294, 9.258], [6.088, 8.959, 13.329], [0.728, 7.141, 8.101], [2.244, 1.961, 9.596], [9.621, 7.134, 5.554], [8.644, 1.46, 8.439], [10.139, 5.967, 7.858], [3.02, 0.403, 5.792], [3.45, 5.124, 12.156], [8.968, 0.07, 12.346], [8.362, 7.533, 15.889], [8.286, 1.321, 11.558], [8.673, 3.898, 11.673], [2.819, 0.607, 14.85], [0.461, 9.756, 5.359], [6.928, 7.574, 16.59], [0.999, 1.764, 8.621], [4.626, 5.969, 11.413], [2.16, 6.698, 7.448], [1.021, 7.358, 9.652], [6.251, 3.176, 11.213], [4.944, 6.432, 6.986], [1.363, 0.512, 5.968], [7.896, 2.608, 9.338], [8.235, 9.292, 11.614], [7.773, 0.113, 8.213], [3.36, 0.762, 9.79], [8.379, 9.39, 6.042], [5.192, 1.741, 13.172], [7.14, 9.61, 7.1], [4.124, 10.233, 6.849], [3.674, 7.267, 7.621], [4.548, 1.329, 10.669], [10.28, 2.947, 6.449], [1.158, 6.942, 11.201], [9.324, 6.76, 12.986], [1.649, 9.83, 12.045], [7.778, 2.722, 10.974], [3.563, 1.484, 17.882], [0.056, 8.493, 7.505], [9.87, 8.713, 6.053], [6.996, 8.382, 12.147], [0.102, 10.393, 12.07], [1.706, 8.199, 12.058], [3.686, 3.532, 11.847], [10.108, 6.597, 11.563], [10.308, 2.85, 13.542], [9.252, 5.818, 6.502], [8.962, 2.128, 6.987], [6.042, 8.06, 10.847], [9.042, 3.724, 13.358], [9.746, 4.379, 5.858], [3.961, 7.389, 9.216], [6.796, 8.162, 7.763], [7.65, 5.815, 6.907], [4.055, 0.388, 8.343], [0.745, 3.134, 7.765], [2.478, 10.188, 10.658], [5.201, 6.636, 22.111], [8.562, 3.95, 19.77], [5.122, 0.153, 17.346], [8.746, 5.367, 18.427], [5.2, 2.752, 23.584], [6.797, 8.239, 19.583], [3.45, 4.048, 23.214], [10.033, 6.326, 15.72], [1.701, 2.753, 23.586], [6.952, 9.299, 23.212], [10.451, 0.269, 21.826], [6.951, 2.798, 21.63], [8.555, 9.236, 19.522], [5.203, 8.004, 23.582], [5.2, 10.444, 23.636], [3.365, 9.479, 17.709], [3.449, 2.797, 21.629], [1.723, 5.75, 18.114], [3.451, 9.299, 23.212], [10.466, 1.628, 17.918], [6.948, 4.048, 23.214], [10.341, 2.759, 19.555], [2.762, 2.22, 14.652], [3.038, 4.282, 18.282], [3.451, 0.27, 21.822], [6.228, 1.36, 15.931], [8.699, 6.634, 22.112], [10.454, 8.049, 21.625], [10.402, 9.565, 17.731], [8.728, 1.532, 20.026], [10.451, 9.296, 23.213], [1.723, 1.832, 19.895], [3.452, 5.521, 21.825], [6.985, 4.152, 17.796], [5.189, 1.631, 20.074], [1.7, 6.634, 22.11], [1.662, 9.408, 19.567], [7.767, 6.986, 12.571], [5.265, 9.456, 19.32], [8.701, 8.003, 23.583], [8.7, 10.445, 23.641], [6.86, 2.788, 19.493], [3.516, 6.806, 17.937], [9.04, 4.88, 16.474], [10.452, 2.796, 21.632], [10.402, 8.252, 19.395], [1.685, 0.239, 17.939], [3.604, 2.731, 19.48], [4.786, 4.187, 16.304], [5.202, 1.385, 22.111], [3.452, 8.048, 21.627], [1.7, 5.194, 23.637], [5.2, 5.194, 23.638], [5.072, 5.409, 17.909], [1.701, 1.384, 22.114], [8.702, 2.754, 23.587], [7.087, 6.786, 18.106], [5.213, 4.088, 19.5], [8.697, 5.194, 23.64], [6.949, 5.52, 21.824], [1.655, 6.872, 19.863], [6.954, 8.049, 21.626], [1.7, 8.003, 23.581], [6.953, 0.272, 21.824], [1.702, 10.444, 23.639], [3.496, 8.296, 19.373], [10.45, 4.048, 23.216], [0.246, 4.521, 18.744], [5.176, 6.912, 19.956], [8.857, 6.774, 19.982], [8.703, 1.386, 22.115], [10.448, 5.521, 21.826], [6.872, 1.185, 18.238], [6.321, 0.363, 14.16], [7.641, 3.366, 14.068], [10.102, 9.691, 15.248], [6.722, 3.377, 15.852], [2.97, 4.127, 15.309], [4.239, 10.41, 15.307], [1.477, 5.482, 16.049], [10.394, 6.887, 17.742], [8.519, 5.602, 10.161], [1.639, 2.376, 12.607], [5.689, 6.695, 16.103], [2.399, 10.48, 13.322], [8.48, 0.116, 13.872], [8.751, 0.332, 18.194], [4.417, 7.734, 14.541]]}, "structure_after_r2SCAN": {"cell_angstrom": [10.5, 10.5, 29.0], "elements": "O O O O O O Si O O O O O Si Si O O Si O O Si O O Si Si O O O Si O Si Si O O O O O Si O O O Si O O Si Si Si O Si Si Si Si Si O O Si Si O O O O O Si O O Si O O O O O O O Hf O Hf Hf O Hf Hf Hf O Hf O O O O O O O Hf Hf O Hf Hf O O O O Hf O O O Hf O O O O Hf O O O O O Hf O O O Hf Hf Hf O Hf O O O Hf Hf O O O O O O O O O O Hf Hf O O O Hf O O In O Na In In O O O Na Na O O O In Na", "tags": "1101110100001111010000111111010101100110101000101111100111111001100000012111212122221221212121112122112121121112211121111222212211221222212111221111111111111111", "positions_angstrom": [[9.383, 5.196, 13.713], [6.448, 8.854, 16.896], [5.738, 10.232, 6.472], [3.372, 5.314, 13.697], [1.62, -0.028, 15.821], [10.139, 7.516, 14.01], [6.43, 6.566, 7.7], [2.048, 5.555, 11.383], [1.25, 0.537, 7.585], [0.655, 1.933, 5.464], [3.642, 8.702, 6.91], [6.142, 5.999, 9.222], [4.904, 2.365, 11.805], [5.128, 6.847, 10.222], [10.066, 1.301, 9.251], [6.082, 8.833, 13.335], [0.728, 7.141, 8.101], [2.249, 1.944, 9.589], [9.621, 7.134, 5.554], [8.644, 1.46, 8.439], [10.139, 5.967, 7.858], [3.02, 0.403, 5.792], [3.426, 5.052, 12.134], [8.933, 0.007, 12.301], [8.28, 7.309, 15.787], [8.238, 1.228, 11.469], [8.628, 3.819, 11.614], [2.777, 0.465, 14.803], [0.461, 9.756, 5.359], [6.848, 7.319, 16.498], [0.999, 1.764, 8.621], [4.604, 5.899, 11.388], [2.16, 6.698, 7.448], [1.019, 7.35, 9.647], [6.198, 3.087, 11.16], [4.944, 6.432, 6.986], [1.363, 0.512, 5.968], [7.859, 2.594, 9.298], [8.21, 9.21, 11.588], [7.773, 0.113, 8.213], [3.327, 0.709, 9.787], [8.379, 9.39, 6.042], [5.2, 1.692, 13.186], [7.14, 9.61, 7.1], [4.124, 10.233, 6.849], [3.674, 7.267, 7.621], [4.489, 1.213, 10.73], [10.28, 2.947, 6.449], [1.143, 6.876, 11.18], [9.317, 6.65, 12.958], [1.606, 9.756, 11.987], [7.73, 2.649, 10.934], [3.498, 1.235, 17.787], [0.056, 8.493, 7.505], [9.87, 8.713, 6.053], [6.99, 8.293, 12.142], [0.062, 10.313, 12.006], [1.692, 8.128, 12.04], [3.661, 3.46, 11.822], [10.098, 6.516, 11.529], [10.24, 2.689, 13.434], [9.252, 5.818, 6.502], [8.962, 2.128, 6.987], [6.018, 8.017, 10.847], [8.998, 3.603, 13.286], [9.746, 4.379, 5.858], [3.961, 7.389, 9.216], [6.796, 8.162, 7.763], [7.65, 5.815, 6.907], [4.055, 0.388, 8.343], [0.745, 3.134, 7.765], [2.4, 10.118, 10.575], [5.134, 6.32, 22.018], [8.512, 3.654, 19.7], [5.068, -0.074, 17.299], [8.693, 5.082, 18.361], [5.133, 2.436, 23.492], [6.741, 7.952, 19.51], [3.383, 3.732, 23.122], [9.964, 6.129, 15.671], [1.634, 2.436, 23.494], [6.885, 8.983, 23.119], [10.384, -0.047, 21.733], [6.883, 2.482, 21.537], [8.49, 8.946, 19.42], [5.136, 7.688, 23.489], [5.133, 10.128, 23.544], [3.307, 9.224, 17.637], [3.382, 2.481, 21.537], [1.652, 5.477, 18.035], [3.384, 8.982, 23.119], [10.386, 1.354, 17.819], [6.881, 3.732, 23.121], [10.279, 2.471, 19.464], [2.718, 2.075, 14.614], [2.975, 4.023, 18.213], [3.384, -0.046, 21.73], [6.204, 1.206, 15.911], [8.632, 6.318, 22.019], [10.387, 7.732, 21.533], [10.365, 9.285, 17.656], [8.675, 1.232, 19.932], [10.384, 8.98, 23.12], [1.658, 1.513, 19.777], [3.385, 5.205, 21.732], [6.948, 3.889, 17.754], [5.11, 1.337, 19.972], [1.633, 6.318, 22.017], [1.603, 9.12, 19.496], [7.764, 6.883, 12.508], [5.204, 9.158, 19.251], [8.634, 7.687, 23.49], [8.633, 10.129, 23.548], [6.804, 2.492, 19.415], [3.442, 6.545, 17.849], [8.938, 4.664, 16.355], [10.384, 2.48, 21.539], [10.343, 7.967, 19.327], [1.636, -0.019, 17.891], [3.54, 2.452, 19.398], [4.751, 3.949, 16.26], [5.135, 1.069, 22.019], [3.385, 7.731, 21.535], [1.633, 4.878, 23.544], [5.133, 4.878, 23.546], [5.004, 5.16, 17.883], [1.633, 1.068, 22.021], [8.635, 2.437, 23.494], [7.048, 6.545, 18.004], [5.154, 3.792, 19.421], [8.63, 4.878, 23.548], [6.882, 5.204, 21.732], [1.581, 6.575, 19.781], [6.887, 7.733, 21.534], [1.633, 7.686, 23.488], [6.886, -0.044, 21.731], [1.634, 10.127, 23.547], [3.432, 8.018, 19.291], [10.382, 3.732, 23.123], [0.178, 4.229, 18.632], [5.124, 6.599, 19.843], [8.781, 6.48, 19.897], [8.636, 1.069, 22.022], [10.381, 5.204, 21.734], [6.809, 0.858, 18.204], [6.274, 0.237, 14.144], [7.585, 3.261, 13.968], [10.06, 9.572, 15.188], [6.71, 3.222, 15.775], [2.954, 3.979, 15.271], [4.194, 10.247, 15.233], [1.406, 5.272, 15.971], [10.314, 6.622, 17.68], [8.329, 5.632, 10.294], [1.622, 2.271, 12.601], [5.626, 6.417, 16.013], [2.378, 10.409, 13.24], [8.447, 0.046, 13.823], [8.7, 0.048, 18.101], [4.31, 7.621, 14.612]]}, "run_times": ["melt and quench of 2 cells with the learned potential PET-MAD, 64 runs (160 atoms): 1,886 to 6,805 s each on 4 vCPUs (AMD EPYC, Intel Xeon).", "r²SCAN relaxation, 128 runs (160 atoms): 115 to 591 s each on 16 vCPUs (AMD EPYC, Intel Xeon).", "HSE06 single point, 4 runs (160 atoms): 429 to 851 s each on 16 vCPUs (AMD EPYC, Intel Xeon)."]}